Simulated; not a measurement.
{"formula": "La3Rh3Zn", "space_group": "Cmcm", "property": "relaxed structure and formation energy", "method": {"name": "r²SCAN", "program": "dft", "known_error": "On alloys and other crystals with few anions or none in our tests, it missed measured formation enthalpies by 0.05 eV per atom and volumes by 1.5% on average. Its competing phases and elements may have used any of our builds. Put on one zero, their energies agreed within 0.13 meV per atom in nine of ten, but about one magnetic run in fifty ended in another state."}, "notes": ["A learned potential took the relaxation's first steps, and DFT finished it. No distortion of lower symmetry was looked for, except any that an order of spins or orbitals brings, so the crystal may be unstable against one.", "The hull is built from a list of measured and predicted phases of these elements, in the same method. Most of those were relaxed by a learned potential and then loosely by DFT, which in a few left the potential's cell as it was.", "In our tests the cohesive energies of 22 transition metals missed by 0.4 eV per atom on average, and a compound carries its elements' errors in proportion.", "The states at the Fermi level are averaged over about 0.1 eV.", "A label such as La1 counts that element's sites, in the structure's order.", "The formation energy is relative to double hcp La, fcc Rh and hcp Zn.", "Our list of phases has no other structure of this formula, so none was compared."], "values": {"formation_energy_eV_per_atom": -0.729, "energy_above_hull_meV_per_atom": 37, "cohesive_energy_eV_per_atom": 4.96, "band_gap_eV": 0.0, "states_at_fermi_level_per_eV_per_atom": 0.64, "unenhanced_sommerfeld_coefficient_mJ_per_K2_per_mol_of_atoms": 1.51, "density_g_per_cm3": 8.34, "volume_Å3_per_atom": 22.49, "magnetic_order": "none", "dimensions_of_bonding": 3, "is_polar": false, "nearest_neighbours_Å": {"Rh–Zn": 2.57, "La–Rh": 2.88}, "neighbours": {"La1": "7 Rh (1 at 3.06, 4 at 3.11 and 2 at 3.24 Å), 2 Zn at 3.44 Å and 6 La (2 at 3.57 and 4 at 3.86 Å)", "La2": "6 Rh at 2.88 to 3.21 Å, 3 Zn (2 at 3.33 and 1 at 3.67 Å) and 6 La at 3.57 to 3.95 Å", "Rh1": "7 La (4 at 2.91, 1 at 3.06 and 2 at 3.24 Å) and 2 Rh at 2.97 Å", "Rh2": "2 Zn at 2.57 Å (108° apart), 6 La at 2.88 to 3.21 Å and 2 Rh at 2.97 and 3.01 Å", "Zn": "4 Rh at 2.57 Å and 6 La (4 at 3.33 and 2 at 3.44 Å)"}, "lowest_mixture_of_other_formulas": [{"formula": "LaRh", "space_group": "P6_3/mmc", "share_of_atoms": 0.571, "formation_energy_eV_per_atom": -0.812, "structure_is_from": "Alexandria"}, {"formula": "LaRhZn", "space_group": "Pnma", "share_of_atoms": 0.429, "formation_energy_eV_per_atom": -0.704, "structure_is_from": "the Materials Project"}], "energy_above_that_mixture_meV_per_atom": 37}, "structure": {"cell": {"a": 4.158, "b": 11.096, "c": 13.651}, "sites": [["La", "4c", 0, 0.0365, 0.25], ["La", "8f", 0, 0.3041, 0.1054], ["Rh", "4c", 0, 0.7605, 0.25], ["Rh", "8f", 0, 0.4144, 0.5857], ["Zn", "4a", 0, 0, 0]], "relaxed_in": "r²SCAN", "before_relaxation": {"source": "a calculated one from the Alexandria database", "space_group": "Cmcm", "cell": {"a": 4.276, "b": 10.653, "c": 13.975}, "sites": [["La", "4c", 0, 0.0275, 0.25], ["La", "8f", 0, 0.301, 0.1042], ["Rh", "4c", 0, 0.7548, 0.25], ["Rh", "8f", 0, 0.4147, 0.5867], ["Zn", "4a", 0, 0, 0]]}}, "notes_on_the_results": {"notes": ["No lower state came from starting with parallel or opposed spins."]}, "run_times": {"relaxation_and_ground_state": ["The learned potential PET-MAD, first guess at the structure, which DFT may not use (14 atoms): 22 s on 4 vCPUs (AMD EPYC).", "r²SCAN single point, 3 runs (14 atoms): from 21 s (120 k-points, light settings) to 33 s (40 k-points, spin-polarised) on 4 vCPUs (AMD EPYC), summing to 80 s.", "r²SCAN single point, 9 runs: from 12 s (14 atoms, 120 k-points, spin-polarised, light settings) to 58 s (28 atoms, 90 k-points, spin-polarised, light settings) on 16 vCPUs, summing to 3.3 min.", "r²SCAN relaxation (14 atoms, 180 k-points, 9 steps): 35 s on 16 vCPUs (AMD EPYC).", "r²SCAN single point with band energies (14 atoms, 180 k-points, bands at 150 k-points): 26 s on 16 vCPUs (AMD EPYC).", "Together these used 76 vCPU-minutes."]}}